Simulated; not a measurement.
{"formula": "RhPdZn6", "space_group": "P4/mmm", "property": "optical response and colour of a metal", "method": {"name": "r²SCAN", "program": "dft", "known_error": "In our tests on 21 metals, its reflectance near 633 nm missed the measured one by 4 percentage points in the median, but by 19 to 28 in copper, TiN and AuAl₂, and in an earlier test by 38 in VN."}, "notes": ["The spectrum is that of independent particles, without local fields or spin–orbit coupling. The free electrons' damping isn't calculated, but taken as 0.1 eV. The transitions between bands are smeared by 0.1 eV, and their lifetimes, which would smooth peaks and dips, are left out.", "A reflectance is a flat surface's at normal incidence, and the colour is that of its mirror reflection in daylight. They and ε are means over polarisations. The film is free-standing and has that mean ε, and the sunlight is AM1.5G. The sphere is far smaller than the wavelength, and a value for a range is a mean over photon energy. The dip is the lowest clear local minimum from 390 to 750 nm, and its place is only rough.", "The lowest plasmon is taken as the first energy at which ε₁ rises through zero with an ε₂ under 2, or under 5 if that zero is sharp. The strongest peak of energy loss can lie far higher. Over 8 eV ε₁ often grazes zero, so the plasmon can be many eV wide, and another zero could have counted. Its energy hasn't been tested against measurement."], "values": {"unscreened_plasma_energy_of_free_electrons_eV": 7.31, "least_unscreened_plasma_energy_over_polarisations_eV": 7.14, "polarisation_of_plasmon_and_onset": "none, as they are those of the mean ε", "lowest_plasmon_eV": 14.27, "interband_onset_eV": null, "reflectance_percent": {"450 nm": 42, "550 nm": 43, "633 nm": 70, "650 nm": 74}, "permittivity_at_633_nm": {"ε1": -8.3, "ε2": 5.9}, "dip_in_reflectance": {"wavelength_nm": 520, "reflectance_percent": 39}, "interband_ε2": {"0.5 eV": 80, "0.75 eV": 29, "1 eV": 18, "1.25 eV": 8.6, "1.5 eV": 6.6, "2 eV": 5.2, "3 eV": 10, "5 eV": 7.7}, "plasmonic_quality_−ε1/ε2_at_633_nm": 1.4, "colour_CIELAB": {"L*": 76, "a*": 17, "b*": 8, "C*": 19}, "sunlight_absorbed_by_an_opaque_piece_percent": 28, "daylight_through_a_10_nm_film_percent": 50, "width_of_hyperbolic_range_eV": 0.0, "absorption_of_a_small_sphere_in_water_um2_per_um3": {"400 to 700 nm": 26, "700 to 1350 nm": 2.5}, "mean_interband_ε2_from_800_to_2500_nm": 23}, "structure": {"cell": {"a": 3.783, "c": 7.635}, "sites": [["Rh", "1a", 0, 0, 0], ["Pd", "1b", 0, 0, 0.5], ["Zn", "1c", 0.5, 0.5, 0], ["Zn", "1d", 0.5, 0.5, 0.5], ["Zn", "4i", 0, 0.5, 0.2465]], "relaxed_in": "r²SCAN", "starting_structure": "a calculated one from the Alexandria database"}, "ground_state": {"method": "r²SCAN", "program": "dft", "energy_above_hull_meV_per_atom": 28, "magnetic_order": "none"}, "notes_on_the_results": {"notes": ["The free electrons' plasma energy is 7.31 eV (7.4 across c and 7.1 along c). The mean ε₁ first rises through zero at 2.42 eV, but with an ε₂ of 8.5 that is too damped to count as a plasmon. The lowest zero that is sharp, or has little loss, is the plasmon at 14.27 eV.", "Up to 8 eV, the mean ε₂ of the transitions between bands has a local peak of 12 at 4.0 eV. It is already over 1 at 0.3 eV, the lowest energy that is looked at, so no onset is given. A clear window, in which it stays under 1 just above the plasmon, is looked for only where the plasmon lies under 5 eV.", "Between 0.5 and 5 eV, a small sphere of it in water absorbs with its most prominent peak at 2.17 eV, where its cross-section for each volume is 39 μm² per μm³ and ε is −3.5 + 5.5i for the polarisation that absorbs most. By 5 eV that cross-section has risen further, to 62. The sphere's plasmon needs ε₁ near −3.5 and a small ε₂.", "From 3.44 eV to 3.99 eV, ε₁ is negative for one polarisation and positive for another, and that is the widest of several such stretches. But to count as hyperbolic it has to be larger in size than ε₂ in both, and no such range is 0.05 eV wide. Within that stretch it comes nearest at 3.88 eV, where ε is 0.80 + 11i across c and −0.65 + 11i along c."]}, "run_times": {"this_property": ["r²SCAN single point with independent-particle optics (8 atoms, 512 k-points, 101 bands, k·p interpolation between the k-points): 1.8 min on 4 vCPUs (AMD EPYC)."]}}